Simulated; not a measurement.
{"formula": "Pd8GaGe2", "space_group": "C2/m", "property": "Bader charges", "method": {"name": "r²SCAN, with Bader's analysis of the density", "program": "our DFT code", "known_error": "In our tests on over 100 crystals, our DFT code's and VASP's mean charges of an element differed by 0.01 e in the median, and by about 0.3 e at most, in perchlorates, where our DFT code's match a calculation with all the electrons."}, "notes": ["Sites are numbered by element in the order of the structure's list, and are given only where an element's atoms differ by 0.05 e or more.", "A Bader charge is not an oxidation state: in a salt it's usually smaller, and in an alloy it also counts how the atoms share the space.", "Our own script averages the atoms' charges, and gives any maximum of the density on a bond between two like atoms of a non-metal or metalloid to those atoms.", "Electrons between the atoms, as in an electride, count as an atom's unless the density has a maximum there."], "structure": {"cell": {"a": 14.388, "b": 4.084, "c": 6.012, "beta": 110.32}, "sites": [["Pd", "4i", 0.0938, 0, 0.4607], ["Pd", "4i", 0.1721, 0, 0.9572], ["Pd", "4i", 0.3087, 0, 0.7102], ["Pd", "4i", 0.472, 0, 0.2189], ["Ga", "2a", 0, 0, 0], ["Ge", "4i", 0.3198, 0, 0.315]], "relaxed_in": "r²SCAN", "starting_structure": "a calculated one from the Alexandria database"}, "values": {"mean_charges_e": {"Pd": -0.22, "Ga": 0.64, "Ge": 0.54}, "charges_of_unlike_sites_e": {"Pd1": -0.22, "Pd2": -0.25, "Pd3": -0.14, "Pd4": -0.26}, "mean_basin_volumes_Å3": {"Pd": 16.2, "Ga": 11.8, "Ge": 12.2}}, "ground_state": {"method": "r²SCAN", "program": "our DFT code", "energy_above_hull_meV_per_atom": 29, "magnetic_order": "none"}, "run_times": {"this_property": ["Our DFT code, r²SCAN single point with Bader charges (11 atoms, 560 k-points): 22 s on 16 vCPUs (AMD EPYC)."]}}